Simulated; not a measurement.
{"material": "amorphous SiO₂/largely crystalline HfO₂ with an oxide layer of 50% C and 50% Dy", "family": "dipole layers between amorphous silica and largely crystalline hafnia", "design": {"dopant": "Dy", "codopant": "C", "share": 50}, "added_cations_1e14_per_cm2": {"C": 3.63, "Dy": 3.63}, "method": "Learned potentials made this structure. NEP89 quenched the two films, and PET-MAD relaxed them, and then, with every mass set to 25 u, melted the middle of the stack at 5000 K, held it at 3200 K for 4.5 ps, cooled it to 1400 K in 9 ps and then to 100 K, and relaxed it. r²SCAN in our DFT code at 500 eV (PAW, Γ point, dipole correction) then relaxed it for up to 12 steps, towards 0.12 eV/Å. Atoms tagged 0 stayed where the potentials put them, and those tagged 2 moved as one body. The undoped stacks' and crystalline oxides' values were calculated beforehand in our DFT code, with the same PAW files. A threshold shift is the vacuum step of a blank, which is the same stack with a layer of HfO₂, less this stack's. The learned potential is poor for open 4f shells, so it melted Y in place of Dy, and only the DFT relaxation tells the two apart. There Dy is trivalent, with its 4f electrons held in the core, so their levels are left out of the gap. In trials with C alone, no chain of bonds joined the silica to the hafnia in 12 of 16 cells. The shift of such a cell is that of two separate faces with the oxide between them, and not of a bonded gate stack. About half of the carbon was free CO₂.", "check_against_measurements": "This method missed its check: for six elements, differences between mean shifts were 0.32 V off, where 0.25 was allowed and predicting no change gives 0.44. That supports a large change's direction, and not its size. The other quantities are unchecked. No measured shift was compared for C. Measured with Dy alone, in other stacks: about −0.25 V from a 1 nm cap, of which an unknown share reached the interface (Van Elshocht et al., Journal of Vacuum Science and Technology B 27, 209, 2009).", "limits": "There is no silicon channel, gate metal or fixed charge, and the layer was put at the interface by hand. The potentials have no explicit long-range electrostatics. PET-MAD's energies favour large dipoles more than r²SCAN's do, so it probably exaggerates differences between layers. The slab's free faces can set its gap. The melt's height is fixed by an assumed volume for each oxide, which the added thickness mostly repeats.", "note": "This is one small glass. Its step scatters from glass to glass by 0.6 to 1.2 V, depending on the layer, so only the mean of many is a prediction. A state's shares are as our DFT code divides it among the atoms, and another division would give other shares.", "caution": "Some of these results are doubtful; see the notes after them.", "zero_of_the_shifts": "The blank only adds HfO₂ to HfO₂, which should shift nothing, yet its vacuum step lies 0.26 ± 0.05 V from that of the stack with no layer, for an unknown cause. So the zero of these shifts is unsure by about that much, and those from the blank were mostly more negative than the measured ones.", "threshold_shift_of_all_cells_V": {"mean": -0.302, "standard_error": 0.087, "cells": 124, "mean_from_the_stack_with_no_layer": -0.033}, "r2SCAN": {"vacuum_step_hafnia_less_silica_eV": -0.48, "slab_gap_eV": 4.453, "highest_filled_state_shares": {"O": 0.95, "Si": 0.0, "Hf": 0.05, "C": 0.0, "Dy": 0.0}, "lowest_empty_state_shares": {"O": 0.49, "Si": 0.03, "Hf": 0.41, "C": 0.01, "Dy": 0.07}, "threshold_shift_V": -1.146, "largest_force_left_eV_per_angstrom": 6.527, "dopants": {"C": {"effective_coordination_number": 2.66, "oxygen_bond_angstrom": 1.237, "share_of_its_oxygens_on_Si": 0.27, "share_of_its_oxygens_on_Hf": 0.27}, "Dy": {"effective_coordination_number": 5.44, "oxygen_bond_angstrom": 2.235, "share_of_its_oxygens_on_Si": 0.29, "share_of_its_oxygens_on_Hf": 0.52}}, "Si_O_Si_bridges": 44, "oxygens_on_one_Si": 8, "O_O_bonds": 0}, "structure_from_the_learned_potentials": {"cell_angstrom": [10.5, 10.5, 30.0], "elements": "O Si O O O O O O O O O O O Si Si Si O O Si Si O O O O Si Si O Si Si O Si O Si O O O O Si O Si Si O O O Si O O O O O Si O O O O O O O Si O Si O Si O O Si Si Si Si O O O O Hf O O O Hf O O O Hf O O Hf O O Hf Hf O O Hf O O O O Hf O O O O Hf Hf O Hf O Hf Hf O Hf O O O Hf O O Hf O O Hf O O O Hf Hf O Hf O O O O Hf Hf O O Hf O O O O O Hf O O O C O O O O O Dy O C O Dy O O Dy O O O O C Dy C", "tags": "1001100011101111001100100000111001101100011111010110100111100001110011001211212221112211222111111221212222212112122211212211211122122112211122211111111111111111111111", "positions_angstrom": [[8.911, 9.875, 12.005], [8.002, 7.991, 6.185], [7.133, 3.147, 7.556], [7.703, 6.772, 9.702], [2.433, 6.252, 11.104], [8.863, 3.274, 5.648], [6.727, 7.056, 5.799], [1.797, 2.548, 8.635], [9.742, 7.443, 14.493], [3.7, 6.75, 17.564], [6.737, 5.248, 15.144], [3.029, 1.208, 6.721], [1.02, 9.714, 11.799], [7.946, 0.212, 12.994], [10.025, 4.356, 11.314], [5.052, 8.117, 15.076], [7.755, 9.486, 5.524], [6.931, 1.698, 5.3], [5.392, 4.413, 11.94], [5.027, 9.736, 12.451], [6.109, 5.636, 7.932], [7.339, 0.576, 7.66], [0.212, 3.272, 10.406], [2.779, 5.827, 8.537], [5.842, 5.8, 6.344], [6.678, 1.872, 8.427], [9.803, 2.257, 8.104], [6.895, 0.259, 6.101], [3.697, 9.571, 9.798], [6.396, 8.11, 16.009], [1.042, 6.135, 11.856], [10.271, 7.116, 8.316], [10.006, 3.238, 6.786], [1.771, 1.688, 12.476], [6.151, 3.019, 12.218], [5.298, 10.439, 6.103], [6.04, 4.865, 10.518], [7.536, 2.655, 11.479], [10.113, 4.796, 7.232], [2.876, 5.554, 6.937], [8.895, 7.682, 8.975], [7.215, 2.062, 9.973], [8.486, 4.007, 11.493], [4.906, 9.321, 10.876], [10.127, 9.898, 10.947], [10.466, 0.718, 10.029], [8.03, 8.326, 7.77], [3.842, 4.232, 12.098], [1.516, 6.285, 6.352], [6.358, 0.142, 12.582], [2.261, 0.3, 11.896], [4.183, 9.732, 8.269], [8.346, 1.728, 12.521], [0.881, 2.665, 6.136], [4.234, 6.1, 6.214], [9.596, 8.741, 9.966], [5.296, 8.564, 13.539], [2.695, 8.302, 9.688], [3.21, 6.78, 9.76], [3.01, 3.944, 6.744], [10.464, 6.344, 6.893], [6.355, 4.455, 5.529], [4.367, 0.51, 7.307], [10.245, 5.93, 10.878], [2.864, 0.344, 10.358], [6.222, 6.096, 9.476], [2.219, 2.569, 7.055], [7.271, 3.165, 5.944], [0.365, 2.108, 9.312], [4.833, 6.9, 9.811], [9.401, 7.14, 5.886], [5.075, 1.674, 8.209], [7.392, 7.228, 21.103], [9.156, 10.101, 24.273], [3.896, 2.031, 21.02], [0.9, 7.229, 13.035], [5.656, 8.638, 22.879], [9.168, 5.859, 20.567], [2.156, 0.861, 22.693], [2.157, 3.386, 22.881], [7.407, 0.895, 24.648], [5.665, 5.822, 20.583], [0.397, 4.712, 20.862], [0.364, 7.283, 20.983], [7.405, 7.519, 23.169], [3.904, 6.146, 24.64], [5.991, 7.062, 18.954], [5.66, 0.596, 20.545], [2.157, 10.103, 24.274], [3.907, 8.954, 24.7], [9.154, 0.855, 22.69], [7.429, 8.53, 19.539], [9.106, 1.946, 19.094], [7.396, 4.698, 20.898], [2.087, 4.319, 19.043], [8.956, 9.707, 18.846], [7.444, 3.232, 19.501], [3.906, 0.895, 24.644], [2.156, 8.636, 22.882], [3.877, 7.187, 20.894], [5.657, 6.112, 22.688], [2.098, 7.757, 16.857], [3.906, 2.27, 23.173], [9.156, 3.381, 22.884], [5.656, 4.855, 24.269], [7.403, 3.705, 24.699], [3.905, 7.522, 23.171], [0.375, 3.265, 19.427], [7.405, 8.953, 24.696], [2.086, 5.867, 20.438], [3.859, 10.041, 20.612], [0.408, 3.702, 24.699], [5.825, 4.477, 18.89], [5.657, 10.104, 24.273], [9.158, 8.632, 22.881], [0.404, 6.143, 24.649], [9.171, 0.569, 20.532], [1.438, 6.815, 18.732], [9.16, 6.105, 22.688], [2.191, 0.627, 20.59], [2.15, 6.11, 22.69], [3.907, 3.705, 24.699], [0.393, 1.997, 21.035], [0.214, 8.445, 19.078], [0.406, 7.516, 23.174], [3.644, 8.578, 15.687], [3.854, 3.197, 19.273], [1.271, 6.71, 15.146], [0.407, 8.952, 24.7], [7.406, 6.146, 24.64], [5.885, 9.73, 18.987], [2.156, 4.854, 24.272], [7.405, 2.268, 23.174], [3.937, 4.703, 20.634], [7.424, 1.981, 21.067], [0.407, 2.267, 23.173], [5.656, 3.388, 22.878], [5.98, 5.54, 13.058], [4.092, 3.626, 17.112], [2.186, 9.192, 18.311], [5.659, 0.862, 22.692], [9.156, 4.853, 24.273], [0.404, 0.893, 24.644], [9.136, 4.412, 19.051], [2.164, 1.86, 19.047], [5.907, 5.678, 14.342], [7.455, 9.976, 20.962], [8.226, 10.28, 14.508], [10.445, 0.771, 16.181], [8.993, 7.198, 19.054], [3.556, 10.347, 12.816], [5.481, 5.746, 17.141], [0.708, 4.62, 12.564], [0.428, 7.112, 14.293], [0.132, 2.911, 17.039], [8.658, 8.802, 15.935], [2.493, 2.759, 15.747], [0.075, 8.404, 16.974], [2.491, 3.363, 13.471], [4.214, 3.834, 14.915], [4.877, 6.405, 14.812], [0.481, 10.001, 20.439], [5.697, 2.013, 19.119], [0.055, 1.832, 16.607], [4.129, 8.463, 19.091], [3.587, 3.381, 15.938]]}, "structure_after_r2SCAN": {"cell_angstrom": [10.5, 10.5, 30.0], "elements": "O Si O O O O O O O O O O O Si Si Si O O Si Si O O O O Si Si O Si Si O Si O Si O O O O Si O Si Si O O O Si O O O O O Si O O O O O O O Si O Si O Si O O Si Si Si Si O O O O Hf O O O Hf O O O Hf O O Hf O O Hf Hf O O Hf O O O O Hf O O O O Hf Hf O Hf O Hf Hf O Hf O O O Hf O O Hf O O Hf O O O Hf Hf O Hf O O O O Hf Hf O O Hf O O O O O Hf O O O C O O O O O Dy O C O Dy O O Dy O O O O C Dy C", "tags": "1001100011101111001100100000111001101100011111010110100111100001110011001211212221112211222111111221212222212112122211212211211122122112211122211111111111111111111111", "positions_angstrom": [[9.084, 9.94, 12.167], [8.002, 7.991, 6.185], [7.133, 3.147, 7.556], [7.676, 6.774, 9.691], [2.292, 6.291, 11.112], [8.863, 3.274, 5.648], [6.727, 7.056, 5.799], [1.797, 2.548, 8.635], [9.264, 7.677, 14.166], [2.994, 6.388, 16.903], [6.236, 5.049, 14.878], [3.029, 1.208, 6.721], [1.132, 9.633, 11.706], [7.98, 0.222, 13.061], [9.9, 4.274, 11.123], [4.792, 8.104, 15.014], [7.755, 9.486, 5.524], [6.931, 1.698, 5.3], [5.258, 4.3, 11.725], [5.058, 9.748, 12.41], [6.109, 5.636, 7.932], [7.339, 0.576, 7.66], [0.165, 3.052, 10.49], [2.779, 5.827, 8.537], [5.842, 5.8, 6.344], [6.678, 1.872, 8.427], [9.803, 2.257, 8.104], [6.895, 0.259, 6.101], [3.704, 9.544, 9.784], [6.103, 8.027, 15.961], [0.755, 6.213, 11.553], [10.271, 7.116, 8.316], [10.006, 3.238, 6.786], [1.648, 1.627, 12.32], [6.076, 2.992, 12.188], [5.298, 10.439, 6.103], [6.061, 4.722, 10.37], [7.471, 2.6, 11.478], [10.113, 4.796, 7.232], [2.876, 5.554, 6.937], [8.895, 7.682, 8.975], [7.188, 1.986, 9.974], [8.374, 3.978, 11.371], [4.907, 9.29, 10.848], [10.168, 9.856, 10.98], [10.503, 0.575, 9.916], [8.03, 8.326, 7.77], [3.713, 4.02, 11.688], [1.516, 6.285, 6.352], [6.441, 0.067, 12.493], [2.297, 0.29, 11.811], [4.183, 9.732, 8.269], [8.296, 1.758, 12.567], [0.881, 2.665, 6.136], [4.234, 6.1, 6.214], [9.534, 8.68, 10.063], [5.218, 8.593, 13.52], [2.71, 8.272, 9.652], [3.194, 6.747, 9.792], [3.01, 3.944, 6.744], [10.464, 6.344, 6.893], [6.355, 4.455, 5.529], [4.367, 0.51, 7.307], [10.199, 5.709, 10.396], [2.889, 0.348, 10.274], [6.216, 6.062, 9.476], [2.219, 2.569, 7.055], [7.271, 3.165, 5.944], [0.379, 2.005, 9.288], [4.812, 6.804, 9.906], [9.401, 7.14, 5.886], [5.075, 1.674, 8.209], [6.707, 6.525, 20.617], [8.468, 9.355, 23.839], [3.18, 1.315, 20.569], [0.068, 7.381, 12.424], [4.968, 7.892, 22.445], [8.485, 5.166, 20.149], [1.468, 0.115, 22.259], [1.469, 2.64, 22.447], [6.719, 0.149, 24.214], [5.03, 5.122, 20.163], [-0.288, 4.021, 20.452], [-0.34, 6.542, 20.577], [6.717, 6.773, 22.735], [3.217, 5.4, 24.206], [5.215, 6.41, 18.541], [4.972, -0.087, 20.125], [1.469, 9.357, 23.84], [3.219, 8.208, 24.266], [8.466, 0.109, 22.256], [6.72, 7.857, 19.011], [8.455, 1.294, 18.615], [6.738, 3.968, 20.499], [1.404, 3.737, 18.616], [8.22, 9.072, 18.198], [6.776, 2.562, 19.048], [3.219, 0.149, 24.21], [1.469, 7.89, 22.448], [3.246, 6.442, 20.586], [4.969, 5.366, 22.254], [1.739, 7.75, 16.392], [3.218, 1.524, 22.74], [8.468, 2.635, 22.45], [4.968, 4.109, 23.836], [6.715, 2.959, 24.265], [3.217, 6.776, 22.737], [-0.288, 2.612, 19.016], [6.717, 8.207, 24.262], [1.451, 5.192, 20.076], [3.174, 9.338, 20.338], [-0.28, 2.956, 24.265], [5.234, 3.853, 18.436], [4.969, 9.358, 23.839], [8.47, 7.886, 22.447], [-0.284, 5.397, 24.215], [8.47, -0.09, 20.064], [1.185, 6.514, 18.569], [8.472, 5.359, 22.254], [1.505, -0.1, 20.087], [1.463, 5.364, 22.256], [3.219, 2.959, 24.265], [-0.295, 1.279, 20.581], [-0.401, 7.725, 18.725], [-0.282, 6.77, 22.74], [3.384, 8.708, 15.511], [3.163, 2.513, 18.872], [0.965, 7.139, 14.455], [-0.281, 8.206, 24.267], [6.718, 5.4, 24.206], [5.113, 9.055, 18.624], [1.468, 4.108, 23.838], [6.717, 1.522, 22.74], [3.297, 4.002, 20.208], [6.756, 1.261, 20.601], [-0.281, 1.521, 22.739], [4.968, 2.642, 22.445], [5.569, 5.556, 12.792], [3.438, 3.103, 16.764], [1.654, 8.946, 18.071], [4.971, 0.116, 22.258], [8.468, 4.107, 23.839], [-0.284, 0.147, 24.211], [8.469, 3.761, 18.615], [1.478, 1.249, 18.613], [5.512, 5.651, 14.082], [6.818, 9.25, 20.451], [8.091, 10.394, 14.619], [10.672, 0.291, 15.723], [8.39, 6.555, 18.651], [3.622, 10.471, 12.719], [4.685, 5.165, 16.721], [0.437, 4.773, 12.416], [-0.097, 7.399, 13.787], [-0.148, 2.332, 16.552], [8.23, 8.73, 15.988], [2.044, 2.373, 15.129], [-0.334, 7.886, 16.691], [2.182, 3.468, 13.047], [3.616, 3.877, 14.758], [4.554, 6.433, 14.591], [-0.27, 9.296, 20.02], [4.987, 1.368, 18.709], [0.073, 1.303, 16.154], [3.382, 7.735, 18.87], [2.998, 3.073, 15.588]]}, "notes_on_the_results": {"known_limit": "Where our DFT code holds a lanthanide's 4f shell in the core, it uses pslibrary's PAW files with an added f projector. That projector was set by agreement with VASP, so a repeat in VASP isn't wholly independent. "}, "run_times": ["melt and quench of 2 cells with the learned potential PET-MAD, 64 runs (166 atoms): 3,417 to 6,874 s each on 4 vCPUs (AMD EPYC, Intel Xeon).", "r²SCAN relaxation in our DFT code, 124 runs (166 atoms): 164 to 922 s each on 16 vCPUs (AMD EPYC, Intel Xeon).", "HSE06 single point in our DFT code, 4 runs (166 atoms): 474 to 797 s each on 16 vCPUs (AMD EPYC, Intel Xeon)."]}